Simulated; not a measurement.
{"formula": "Lu2Te4O11", "space_group": "C2/c", "property": "orbital make-up of the electronic states", "method": {"name": "r²SCAN, with Löwdin's projections of the states", "program": "our DFT code", "known_error": "In our tests on 61 crystals, our DFT code and VASP agreed within 0.05 eV on a centre and 1 point on a share nine times in ten, but another choice of orbitals often changes a share by 10 to 60% of itself, and typically moves a centre by 0.1 eV, or by 0.3 for an early metal's d and 0.7 for a metal's p."}, "notes": ["Our DFT code projects the states on free atoms' orbitals, made orthogonal by Löwdin's method, and our own script averages over energy, so counts and shares are approximate.", "A shell's centre is the mean energy of the middle 80% of its filled states, over all its element's atoms, and its marks are the means around their 10% and 90% points. Its count includes its share of the bonds, so a formally empty shell has one too.", "What a shell has below the lowest energy that is counted, as in the 2s bands of N, O and F, is left out, so its count can be short.", "Energies are from the valence-band top, and states are counted down to −12 eV, or −17 for Te 5s. A shell may have gaps between its marks, so its centre is a mean and needn't be a level. Weight in a distant band can pull a mark far out, and the centre too.", "The shares of the highest filled and the lowest empty state are means over any states that are degenerate with them. Those within 0.3 eV can differ, since a flatter band nearby can outweigh that state.", "The rest of the states lies in shells that aren't named, such as most elements' outer s, or in no orbital, as between the atoms. Most metals' empty p shells aren't projected on, so their neighbours' counts and shares take in part of that weight.", "The d shell of Lu is wide enough to take in part of the neighbours' states, so its weight in the filled states can be too high.", "r²SCAN puts Lu's filled 4f levels too high, so their centre is too shallow.", "These states are calculated without spin–orbit coupling, which would split Lu 4f and Te 5p.", "The remaining notes are on the crystal's structure and ground state.", "The gap in r²SCAN is typically 20 to 30% too narrow, by our tests."], "values": {"filled_shells": {"Lu 5d": {"electrons_per_atom": 1.1, "centre_eV": -3.46, "lower_mark_eV": -6.4, "upper_mark_eV": -1.3}, "Lu 4f": {"electrons_per_atom": 14.0, "centre_eV": -2.19, "lower_mark_eV": -2.5, "upper_mark_eV": -1.7}, "Te 5s": {"electrons_per_atom": 1.3, "centre_eV": -8.17, "lower_mark_eV": -10.6, "upper_mark_eV": -0.8}, "Te 5p": {"electrons_per_atom": 1.9, "centre_eV": -4.38, "lower_mark_eV": -6.3, "upper_mark_eV": -1.2}, "O 2p": {"electrons_per_atom": 5.0, "centre_eV": -2.76, "lower_mark_eV": -6.0, "upper_mark_eV": -0.9}}, "shares_within_0.3_eV_of_the_valence_band_top_percent": {"O 2p": 70, "Te 5s": 14, "Te 5p": 10, "Lu 4f": 2, "Lu 5d": 2, "the rest": 3}, "shares_within_0.3_eV_of_the_conduction_band_bottom_percent": {"Te 5p": 51, "O 2p": 22, "Lu 5d": 7, "Te 5s": 4, "the rest": 16}, "shares_of_the_highest_filled_state_percent": {"O 2p": 72, "Te 5s": 13, "Te 5p": 10, "Lu 4f": 2, "the rest": 2}, "shares_of_the_lowest_empty_state_percent": {"Te 5p": 48, "O 2p": 21, "Lu 5d": 8, "Te 5s": 8, "the rest": 15}}, "structure": {"cell": {"a": 12.286, "b": 5.072, "c": 16.015, "beta": 105.7}, "sites": [["Lu", "8f", 0.119, 0.2495, 0.0362], ["Te", "8f", 0.1219, 0.219, 0.6974], ["Te", "8f", 0.1275, 0.219, 0.375], ["O", "4e", 0, 0.6515, 0.25], ["O", "8f", 0.0237, 0.0765, 0.5938], ["O", "8f", 0.0698, 0.3953, 0.4563], ["O", "8f", 0.1467, 0.4417, 0.1653], ["O", "8f", 0.2077, 0.0478, 0.9477], ["O", "8f", 0.2462, 0.0619, 0.6256]], "relaxed_in": "r²SCAN", "starting_structure": "a measured one from the Crystallography Open Database"}, "ground_state": {"method": "r²SCAN", "program": "our DFT code", "energy_above_hull_meV_per_atom": 0, "magnetic_order": "none"}, "run_times": {"this_property": ["Our DFT code, r²SCAN single point with density of states (34 atoms, 6×6×6 k-mesh, 12×12×12 k-mesh for the density of states): 5.8 min on 16 vCPUs (AMD EPYC)."]}}